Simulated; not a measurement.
{"formula": "LiZrCoSn", "space_group": "F-43m", "property": "effective masses", "method": {"name": "r²SCAN without spin–orbit coupling or phonons, as the bare bands' conductivity masses, averaged over each edge's carriers at 300 K", "program": "The DFT code and BoltzTraP2 26.3.1", "known_error": "We have no test on the edges of a gap that may lie between d levels, whose masses depend strongly on the functional."}, "notes": ["The distance to the next band is the least at one k-point, among the states within 0.1 eV of the edge.", "Spin–orbit coupling splits a degenerate valence top, and in our tests on nine cubic crystals made the holes' density-of-states mass 1.8 times lighter.", "The remaining notes are on the crystal's structure and ground state.", "In an intermetallic compound, boride, carbide or silicide of a transition metal, the gap in r²SCAN can be too wide as well as too narrow."], "values": {"electron_mass_mₑ": 2.2, "electron_density_of_states_mass_mₑ": 6.7, "effective_density_of_conduction_states_at_300_K_per_cm3": 4.4e+20, "conduction_bottom_at": "X", "distance_to_the_next_conduction_band_eV": 0.88, "hole_mass_mₑ": 1.3, "hole_density_of_states_mass_mₑ": 5.1, "effective_density_of_valence_states_at_300_K_per_cm3": 2.9e+20, "valence_top_at": "L", "distance_to_the_next_valence_band_eV": 0.0}, "structure": {"cell": {"a": 6.263}, "sites": [["Li", "4a", 0, 0, 0], ["Zr", "4c", 0.25, 0.25, 0.25], ["Co", "4b", 0.5, 0.5, 0.5], ["Sn", "4d", 0.75, 0.75, 0.75]], "relaxed_in": "r²SCAN", "starting_structure": "a calculated one from the Open Quantum Materials Database"}, "ground_state": {"method": "r²SCAN", "program": "dft", "energy_above_hull_meV_per_atom": 0, "magnetic_order": "none"}, "notes_on_the_results": {"notes": ["Two bands meet at the valence top, to within 5 meV."]}, "run_times": {"this_property": ["r²SCAN single point with band energies, 5 runs (4 atoms, 5×5×5 k-mesh): from 5 s (bands at 45 k-points) to 15 s (bands at 320 k-points) on 4 vCPUs (AMD EPYC), summing to 48 s.", "BoltzTraP2, band interpolation and Boltzmann transport (4 atoms, 3 bands, 482 irreducible k-points): 11 s on 4 vCPUs (AMD EPYC).", "Together these used 3.9 vCPU-minutes."]}}